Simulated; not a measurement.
{"formula": "Ce2H2I3Cl", "space_group": "P3m1", "property": "Bader charges", "method": {"name": "r²SCAN+rVV10, with Bader's analysis of the density", "program": "our DFT code", "known_error": "In our tests on over 100 crystals, our DFT code's and VASP's mean charges of an element differed by 0.01 e in the median, and by about 0.3 e at most, in perchlorates, where our DFT code's match a calculation with all the electrons."}, "notes": ["Sites are numbered by element in the order of the structure's list, and are given only where an element's atoms differ by 0.05 e or more.", "A Bader charge is not an oxidation state: in a salt it's usually smaller, and in an alloy it also counts how the atoms share the space.", "Our own script averages the atoms' charges, and gives any maximum of the density on a bond between two like atoms of a non-metal or metalloid to those atoms.", "The values leave out spin–orbit coupling.", "The remaining notes are on the crystal's structure and ground state.", "r²SCAN leaves the 4f electron of trivalent Ce at the Fermi level, which can make an insulator a metal. A partly filled 4f shell has several states in r²SCAN, and a calculation can end in one that is up to 0.1 eV per atom above the lowest.", "Beside the open 4f shell of trivalent Ce, Eu or Yb, the gap in r²SCAN+rVV10 usually opens at the 4f levels, and was 4 to 8 times too narrow in our tests on five oxides.", "r²SCAN+rVV10 can choose the wrong magnetic order, or give one to a crystal that really has none."], "caution": "The crystal's structure or ground state is in some doubt; see the notes after the results.", "structure": {"cell": {"a": 4.118, "c": 14.827}, "sites": [["Ce", "1a", 0, 0, 0], ["Ce", "1a", 0, 0, 0.4726], ["H", "1b", "1/3", "2/3", 0.4763], ["H", "1c", "2/3", "1/3", 1], ["I", "1b", "1/3", "2/3", 0.1471], ["I", "1b", "1/3", "2/3", 0.8529], ["I", "1c", "2/3", "1/3", 0.6209], ["Cl", "1c", "2/3", "1/3", 0.3591]], "relaxed_in": "r²SCAN+rVV10", "starting_structure": "a calculated one from the Open Quantum Materials Database"}, "values": {"mean_charges_e": {"Ce": 1.83, "H": -0.6, "I": -0.58, "Cl": -0.72}, "charges_of_unlike_sites_e": {"Ce1": 1.77, "Ce2": 1.89}, "mean_basin_volumes_Å3": {"Ce": 19.9, "H": 8.6, "I": 43.0, "Cl": 31.2}}, "ground_state": {"method": "r²SCAN+rVV10", "program": "our DFT code", "energy_above_hull_meV_per_atom": 5, "magnetic_order": "antiferromagnetic", "kind_of_order_is_decided_in_this_method": false}, "notes_on_the_results": {"notes": ["The remaining notes are on the crystal's structure and ground state.", "The magnetic order is undecided, since the states that were compared may fill their orbitals differently.", "In its magnetic order, a distortion strains the crystal by up to 0.3% and shifts atoms by up to 0.01 Å, which is averaged out in the structure that is given."]}, "run_times": {"this_property": ["Our DFT code, r²SCAN+rVV10 single point with Bader charges (16 atoms, 144 k-points, spin-polarised): 5.0 min on 16 vCPUs (Intel Xeon)."]}}